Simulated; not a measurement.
{"formula": "C8H18O4S4", "space_group": "C2/c", "property": "spin–orbit splittings at the band edges", "method": {"name": "r²SCAN with spin–orbit coupling", "program": "dft", "known_error": "In our tests on 11 semiconductors with no atom heavier than tellurium, r²SCAN's split-off energies were typically 5% under the measured ones (in Carrier and Wei, arXiv:cond-mat/0403409), while its gaps are usually too narrow, and its spin splittings have had only one test against measurement (Sakano et al., arXiv:1205.3005)."}, "notes": ["The bands, and so the gap, were made self-consistent with spin–orbit coupling, with no atom moved.", "The crystal has an inversion, which with time reversal keeps every level twofold, so no band's spins are split.", "Coordinates of k are in the reciprocal axes of the conventional cell.", "The remaining notes are on the crystal's structure and ground state.", "In a crystal of molecules, the gap in r²SCAN+rVV10 was typically 35 to 45% narrower than by G₀W₀ in our tests."], "structure": {"cell": {"a": 12.172, "b": 5.571, "c": 19.795, "beta": 99.08}, "sites": [["C", "8f", 0.0904, 0.144, 0.0631], ["C", "8f", 0.1459, 0.332, 0.1127], ["C", "8f", 0.2046, 0.4766, 0.5759], ["C", "8f", 0.2244, 0.2211, 0.1718], ["H", "8f", 0.0369, 0.2261, 0.02], ["H", "8f", 0.043, 0.0149, 0.0884], ["H", "8f", 0.1561, 0.0453, 0.0434], ["H", "8f", 0.1501, 0.4056, 0.5313], ["H", "8f", 0.1847, 0.0735, 0.195], ["H", "8f", 0.2042, 0.3511, 0.8486], ["H", "8f", 0.2359, 0.3301, 0.6102], ["H", "8f", 0.2244, 0.064, 0.9413], ["H", "8f", 0.2552, 0.3529, 0.2108], ["O", "8f", 0.0502, 0.4374, 0.9072], ["O", "8f", 0.0876, 0.3277, 0.6959], ["S", "8f", 0.0368, 0.494, 0.1482], ["S", "8f", 0.0444, 0.228, 0.2971]], "relaxed_in": "r²SCAN+rVV10", "starting_structure": "a measured one from the Crystallography Open Database"}, "values": {"r²SCAN_gap_without_the_coupling_eV": 4.27, "r²SCAN_gap_with_the_coupling_eV": 4.27, "valence_top_at": "zone-boundary point k = (0.5, 0.5, −0.5)", "conduction_bottom_at": "near k = (0.83, 0, −0.25)", "valence_spin_splitting_meV": 0, "valence_spin_splitting_coefficient_α_eV_Å": 0, "conduction_spin_splitting_meV": 0, "conduction_spin_splitting_coefficient_α_eV_Å": 0}, "ground_state": {"method": "r²SCAN+rVV10", "program": "dft", "energy_above_hull_meV_per_atom": 127, "magnetic_order": "none"}, "notes_on_the_results": {"notes": ["Without the coupling, neither edge is a threefold level that lies clear of the other bands, so no split-off energy is given."]}, "run_times": {"this_property": ["r²SCAN single point, 2 runs (68 atoms): 6 s (15 k-points) and 15 s (60 k-points) on 16 vCPUs (AMD EPYC).", "r²SCAN single point with band energies, 2 runs (68 atoms, 15 k-points): 17 s (bands at 37 k-points) and 18 s (bands at 55 k-points) on 16 vCPUs (AMD EPYC).", "r²SCAN+SOC single point with band energies (68 atoms, 15 k-points, with a search for the band edges over many further k-points): 54 s on 16 vCPUs (Intel Xeon).", "Together these used 29 vCPU-minutes."]}}